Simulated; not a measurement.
{"formula": "TiPdCuSn", "space_group": "F-43m", "property": "Bader charges", "method": {"name": "r²SCAN, with Bader's analysis of the density", "program": "our DFT code", "known_error": "In our tests on over 100 crystals, our DFT code's and VASP's mean charges of an element differed by 0.01 e in the median, and by about 0.3 e at most, in perchlorates, where our DFT code's match a calculation with all the electrons."}, "notes": ["A Bader charge is not an oxidation state: in a salt it's usually smaller, and in an alloy it also counts how the atoms share the space.", "Our own script averages the atoms' charges, and gives any maximum of the density on a bond between two like atoms of a non-metal or metalloid to those atoms.", "Electrons between the atoms, as in an electride, count as an atom's unless the density has a maximum there.", "The values leave out spin–orbit coupling."], "structure": {"cell": {"a": 6.33}, "sites": [["Ti", "4a", 0, 0, 0], ["Pd", "4c", 0.25, 0.25, 0.25], ["Cu", "4d", 0.75, 0.75, 0.75], ["Sn", "4b", 0.5, 0.5, 0.5]], "relaxed_in": "r²SCAN", "starting_structure": "a calculated one from the Open Quantum Materials Database"}, "values": {"mean_charges_e": {"Ti": 1.39, "Pd": -1.07, "Cu": -0.42, "Sn": 0.1}, "mean_basin_volumes_Å3": {"Ti": 10.7, "Pd": 19.3, "Cu": 14.6, "Sn": 18.8}}, "ground_state": {"method": "r²SCAN", "program": "our DFT code", "energy_above_hull_meV_per_atom": 116, "magnetic_order": "none"}, "run_times": {"this_property": ["Our DFT code, r²SCAN single point with Bader charges (4 atoms, 15×15×15 k-mesh): 14 s on 4 vCPUs (AMD EPYC)."]}}